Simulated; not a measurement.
{"formula": "KVO(PO4)", "space_group": "P2_12_12_1", "property": "dielectric response", "method": {"name": "r²SCAN+U (U = 1 eV on V) finite displacements for the vibrations and the Born charges, by forces and Berry phases, and HSE06 perturbation theory for the electronic permittivity, at 0 K, in its magnetic order", "program": "dft", "known_error": "In our tests of this method on magnetic insulators in which HSE06 gave a value, most of them with a U, the electronic permittivity was typically 5% from the measured one (12 crystals, whose mean errors reached 10%), and the static one typically 7% (15, many measured at room temperature, whose mean errors reached 21%)."}, "notes": ["Perturbation theory here doesn't take r²SCAN with spin, so the electronic permittivity is HSE06's, on the same structure.", "The indices and the reflectance, at normal incidence, hold well below the gap and above the vibrations, and the polarisability is by Clausius and Mossotti's relation. A single permittivity is a mean over directions, and the single index and the reflectance follow from the mean electronic permittivity. The principal indices are listed lowest first, and the birefringence is their spread.", "Tensors have x along a and y in the plane of a and b, and a Born tensor is that of the atom at its site's listed position, with a row for each direction of the field. An element's sites are numbered in the structure's order.", "The listed frequencies are harmonic, at Γ and transverse, with each degenerate set given once. Stability away from Γ wasn't calculated.", "The static permittivity is for a cell that keeps its shape, so it leaves out any part from a piezoelectric strain.", "The remaining notes are on the crystal's structure and ground state.", "r²SCAN+U can choose the wrong magnetic order, or give one to a crystal that really has none.", "A U can give moments to a compound with one d electron that really has none, as it does the metal SrVO₃, and VO₂, whose ions really pair."], "caution": "The crystal's structure or ground state is in some doubt; see the notes after the results.", "structure": {"cell": {"a": 7.327, "b": 7.65, "c": 8.369}, "sites": [["K", "4a", 0.1163, 0.0366, 0.2399], ["V", "4a", 0.1165, 0.4452, 0.8842], ["P", "4a", 0.1226, 0.3122, 0.5956], ["O", "4a", 0.0305, 0.9119, 0.814], ["O", "4a", 0.0673, 0.1249, 0.5564], ["O", "4a", 0.0836, 0.3075, 0.0243], ["O", "4a", 0.1775, 0.402, 0.4388], ["O", "4a", 0.2233, 0.6773, 0.2226]], "relaxed_in": "r²SCAN+U (U = 1 eV on V)", "starting_structure": "a calculated one from the Materials Project"}, "values": {"static_permittivity": 5.47, "electronic_permittivity": 2.58, "ionic_permittivity": 2.88, "refractive_index": 1.61, "principal_refractive_indices": [1.548, 1.61, 1.66], "birefringence": 0.112, "reflectance_below_the_gap": 0.054, "electronic_polarisability_Å3_per_formula_unit": 9.66, "static_permittivity_tensor": [[4.45, 0, 0], [0, 5.86, 0], [0, 0, 6.09]], "electronic_permittivity_tensor": [[2.4, 0, 0], [0, 2.59, 0], [0, 0, 2.76]], "born_charges_e": [{"site": "K", "mean": 1.26, "tensor": [[1.36, -0.04, 0.01], [-0.09, 1.18, 0.04], [0, -0.07, 1.26]]}, {"site": "V", "mean": 2.98, "tensor": [[2.55, -0.08, -0.06], [-0.24, 3.01, 0.47], [0.24, 0.33, 3.39]]}, {"site": "P", "mean": 3.53, "tensor": [[2.55, 1.03, -0.57], [0.44, 3.84, 0.12], [-0.32, 0.3, 4.2]]}, {"site": "O1", "mean": -1.5, "tensor": [[-1.35, -0.13, 0.05], [-0.16, -1.16, 0.51], [-0.06, 0.52, -2.0]]}, {"site": "O2", "mean": -1.78, "tensor": [[-1.45, -1.1, 0.09], [-0.95, -2.73, -0.07], [0.03, -0.2, -1.16]]}, {"site": "O3", "mean": -1.2, "tensor": [[-0.66, -0.13, 0.16], [-0.08, -1.34, 0.71], [0.17, 0.76, -1.61]]}, {"site": "O4", "mean": -1.77, "tensor": [[-1.59, -0.82, 0.76], [-0.66, -1.63, 0.74], [0.71, 0.79, -2.1]]}, {"site": "O5", "mean": -1.52, "tensor": [[-1.4, 0.03, -0.02], [0.18, -1.17, 0.42], [-0.03, 0.48, -1.98]]}], "infrared_active_frequencies_cm-1": [83, 85, 96, 98, 107, 112, 118, 118, 121, 132, 133, 134, 142, 148, 152, 162, 164, 171, 186, 187, 192, 200, 221, 234, 244, 249, 256, 257, 260, 290, 314, 340, 344, 344, 349, 371, 384, 395, 406, 413, 425, 442, 535, 538, 538, 558, 560, 569, 584, 595, 597, 645, 648, 668, 961, 962, 964, 983, 989, 990, 1009, 1015, 1028, 1042, 1044, 1083, 1127, 1137, 1148], "permittivity_that_each_adds": [0.23, 0.02, 0.19, 0.03, 0.11, 0.0, 0.28, 0.02, 0.0, 0.01, 0.15, 0.06, 0.0, 0.04, 0.06, 0.02, 0.1, 0.17, 0.01, 0.0, 0.01, 0.0, 0.01, 0.0, 0.0, 0.01, 0.01, 0.01, 0.01, 0.01, 0.03, 0.02, 0.03, 0.0, 0.0, 0.08, 0.01, 0.07, 0.16, 0.02, 0.0, 0.13, 0.02, 0.02, 0.07, 0.01, 0.01, 0.05, 0.07, 0.0, 0.01, 0.01, 0.09, 0.0, 0.01, 0.0, 0.01, 0.05, 0.0, 0.02, 0.03, 0.04, 0.0, 0.04, 0.12, 0.1, 0.0, 0.0, 0.0], "other_optical_frequencies_cm-1": [72, 91, 97, 101, 123, 147, 149, 189, 226, 243, 285, 291, 352, 393, 428, 522, 555, 561, 660, 965, 980, 1033, 1035, 1071], "highest_polar_longitudinal_frequency_cm-1": 1172}, "ground_state": {"method": "r²SCAN+U", "program": "dft", "energy_above_hull_meV_per_atom": 26, "magnetic_order": "ferromagnetic", "kind_of_order_is_decided_in_this_method": false}, "notes_on_the_results": {"notes": ["Of the 2.88 that the ions add to the mean permittivity, 0.28 comes from the vibration at 118 cm⁻¹ (kinetic energy 49% O, 31% K and 20% V). The lowest vibration that adds 0.1 or more is at 83 cm⁻¹ (48% O, 32% K and 17% V), and adds 0.23. The polar vibrations' mean frequency, weighted by what each adds and taken over inverse squares, is 153 cm⁻¹.", "The lowest optical vibration's kinetic energy is 59% O, 22% V and 11% P, and the highest one's 62% O and 36% P.", "For comparison, the crystal was relaxed again and calculated wholly in PBEsol, with a U of 2.4 eV on V. Its volume there is 0.4% larger. Its gap on the k-mesh is then 2.73 eV. That gives a mean electronic permittivity of 2.82 and a static one of 6.01, with the lowest vibration at 66 cm⁻¹. That relaxation, and any run in PBEsol with phonons or Berry phases, count in this record's times, but not in its values.", "The remaining notes are on the crystal's structure and ground state.", "The crystal lies 26 meV per atom above another structure of this formula, a measured one (COD 1001464) in space group Pna2_1.", "The magnetic order is undecided, since the lowest states are too close to rank with confidence.", "The gap depends on the order: in r²SCAN+U and on the same k-points, another state, with opposed spins and no net moment, has a gap that is 0.08 eV wider."]}, "run_times": {"this_property": ["r²SCAN+U finite-difference Γ-point phonons with their ground state (32 atoms, 36 k-points, spin-polarised): 12 min on 16 vCPUs (AMD EPYC).", "r²SCAN+U single point with Berry-phase polarisation, 49 runs (32 atoms, 4×4×4 k-mesh, spin-polarised): 29 to 77 s each on 16 vCPUs, summing to 34 min.", "HSE06 single point (32 atoms, 3×3×3 k-mesh, spin-polarised): 7.2 min on 16 vCPUs (AMD EPYC).", "HSE06 DFPT permittivity and Born charges with their ground state (32 atoms, 3×3×3 k-mesh, further k-points of its own for the field's response, spin-polarised): 10 min on 32 vCPUs (AMD EPYC).", "PBEsol+U single point, 2 runs (32 atoms, 24 k-points, spin-polarised): 24 to 45 s each on 4 vCPUs.", "PBEsol+U single point (32 atoms, 96 k-points, spin-polarised): 31 s on 16 vCPUs (AMD EPYC).", "PBEsol+U search for the lowest filling of the orbitals (32 atoms, 8 k-points, spin-polarised, light settings): 16 s on 4 vCPUs (AMD EPYC).", "PBEsol+U relaxation (32 atoms, 24 k-points, spin-polarised, 5 steps): 19 s on 16 vCPUs (AMD EPYC).", "PBEsol+U single point with band energies, 2 runs (32 atoms, 96 k-points, spin-polarised): 32 s (bands at 12 k-points) and 41 s (bands at 55 k-points) on 16 vCPUs (AMD EPYC).", "PBEsol+U DFPT Γ-point phonons, permittivity and Born charges with their ground state (32 atoms, 36 k-points, further k-points of its own for the field's response, spin-polarised): 5.7 min on 16 vCPUs (Intel Xeon).", "Together these used 22 vCPU-hours."]}}